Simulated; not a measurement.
{"formula": "Tl3TaS4", "space_group": "I-43m", "property": "relaxed structure and ground state", "method": {"name": "LDA", "program": "dft", "in_general": "The crystal is relaxed with density functional theory in a plane-wave PAW code, using LDA, the local density approximation, with spin. DFT starts from a learned potential's guess (PET-MAD or PET-OMat) where that lies near the starting structure, and from the starting structure too where the guess goes far. A few collinear magnetic orders are tried wherever a moment survives, and the relaxation keeps the starting symmetry unless such an order lowers it. All this is at 0 K, for perfectly ordered crystals, without zero-point energy, spin–orbit coupling, a Hubbard U or long-range dispersion forces.", "caveats": ["Spin–orbit coupling, which is left out, may narrow this gap. In our tests on 202 insulators with thallium, pooled over methods from PBE and r²SCAN to hybrids and G₀W₀, it took 0.15 eV off the gap in the median, and up to 1.0.", "Its PAW files were made for PBE, and in tests two programs' LDA formation energies typically differed by 0.01 eV per atom, and by 0.02 in oxides."]}, "structure": {"cell": {"a": 7.466}, "sites": [["Tl", "6b", 0, 0.5, 0.5], ["Ta", "2a", 0, 0, 0], ["S", "8c", 0.1749, 0.1749, 0.1749]], "relaxed_in": "LDA", "starting_structure": "a measured one from the Crystallography Open Database", "before_relaxation": {"space_group": "I-43m", "cell": {"a": 7.67}, "sites": [["Tl", "6b", 0, 0.5, 0.5], ["Ta", "2a", 0, 0, 0], ["S", "8c", 0.18, 0.18, 0.18]]}}, "values": {"volume_Å3_per_atom": 26.01, "density_g_per_cm3": 7.36, "formation_energy_eV_per_atom": -0.615, "band_gap_eV": 2.22, "least_direct_gap_eV": 2.22, "magnetic_order": "none"}, "measured": ["Measured at an unlisted temperature: a = 7.670 Å (Crevecoeur, Acta Crystallographica 17, 757, 1964; COD 2310548). The relaxed volume is 7.8% smaller. In the measured cell, the relaxed fractional coordinates put every atom within 0.07 Å of its measured place."], "notes_on_the_results": {"notes": ["Relaxed Tl₃TaS₄: space group I-43m, 8 atoms in the primitive cell, 26.01 Å³ per atom, 7.36 g/cm³", "Neighbours: Tl has 4 S at 3.05 Å, 4 Tl at 3.73 Å and 2 Ta at 3.73 Å. Ta has 4 S at 2.26 Å [TaS₄ tetrahedron]. S has 1 Ta at 2.26 Å and 3 Tl at 3.05 Å.", "Formation energy: −0.615 eV per atom, from hcp Tl (space group P6_3/mmc), bcc Ta (space group Im-3m) and orthorhombic S₈ (space group Fddd).", "Magnetism: no moments survive from a start with parallel spins.", "Band gap (LDA): 2.22 eV, direct, at N. Spin–orbit coupling, which is left out, may narrow this gap. In our tests on 202 insulators with thallium, pooled over methods from PBE and r²SCAN to hybrids and G₀W₀, it took 0.15 eV off the gap in the median, and up to 1.0."]}, "run_times": {"this_calculation": ["LDA single point (8 atoms, 4×4×4 k-mesh, spin-polarised): 5 s on 4 vCPUs (AMD EPYC).", "LDA relaxation, 2 runs (8 atoms): 5 s (6×6×6 k-mesh, 2 steps) and 6 s (4×4×4 k-mesh, 5 steps) on 4 vCPUs (AMD EPYC).", "LDA single point with band energies, 3 runs (8 atoms, 4×4×4 k-mesh): from 4 s (bands at 9 k-points) to 11 s (bands at 25 k-points) on 4 vCPUs, summing to 21 s.", "Together these used 2.5 vCPU-minutes."]}}